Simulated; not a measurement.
{"formula": "Cs2Pb2TeSe2", "space_group": "C2/m", "property": "refractive index and optical absorption", "method": {"name": "r²SCAN with spin–orbit coupling, by independent particles, with the shift that would give HSE06's gap without the coupling, and without excitons, local fields or phonons", "program": "dft", "known_error": "In our tests it missed 15 measured gaps of compounds of Tl, Pb or Bi by 0.4 eV on average, mostly too low, and eight refractive indices were 4% too high."}, "notes": ["Each transition is smeared by 0.1 eV, which limits how well an onset is placed.", "The remaining notes are on the crystal's structure and ground state.", "The ground state's two gaps alone don't show whether spin–orbit coupling has inverted the bands.", "Without spin–orbit coupling, the gap in r²SCAN+rVV10 of a compound of Pb, Bi or Po can be far wider than the real one, as it is in PbTe and Bi₂Te₃.", "With spin–orbit coupling a gap in r²SCAN+rVV10 is usually too narrow, unless the bands are inverted, so it needn't be nearer the real one than the gap without."], "caution": "Some of these results are doubtful; see the notes after them.", "structure": {"cell": {"a": 13.896, "b": 4.272, "c": 10.37, "beta": 118.81}, "sites": [["Cs", "4i", 0.4388, 0, 0.6593], ["Pb", "4i", 0.2416, 0, 0.128], ["Te", "2a", 0, 0, 0], ["Se", "4i", 0.1829, 0, 0.6683]], "relaxed_in": "r²SCAN+rVV10", "starting_structure": "a calculated one from the Alexandria database"}, "values": {"refractive_index_at_long_wavelengths": 2.87, "electronic_permittivity": 8.24, "refractive_index_at_589_nm": 3.04, "refractive_index_at_589_nm_by_polarisation": {"at 22° from c": 2.54, "along b": 3.02, "at 50° from a": 3.57}, "birefringence_at_long_wavelengths": 0.584, "birefringence_at_589_nm": 1.024, "abbe_number": null, "onset_of_direct_absorption_at_1_per_μm_eV": 1.22, "onset_above_band_gap_eV": 0.63, "onset_of_direct_absorption_at_10_per_μm_eV": 1.81, "direct_absorption_at_589_nm_per_μm": 21, "efficiency_of_an_ideal_solar_cell_0.5_μm_thick_by_direct_absorption_percent": 13.2}, "ground_state": {"method": "r²SCAN+rVV10", "program": "dft", "energy_above_hull_meV_per_atom": 47, "magnetic_order": "none"}, "notes_on_the_results": {"notes": ["Every transition is moved up by 0.30 eV, which without the coupling would make the least direct gap 0.78 eV, as in HSE06. The coupling narrows r²SCAN's least direct gap by 0.19 eV, to 0.29 eV, which the shift makes 0.59 eV. It narrows r²SCAN's band gap by 0.19 eV, and the same change turns the 0.78 eV in HSE06 into 0.59 eV.", "Direct absorption that is under 1 per μm, but can still matter in a thick piece, begins at the least direct gap of 0.59 eV. The absorption at 589 nm is rough: near that height above the edge, a sum on this k-mesh without the coupling is up to 20% off the converged absorption. The absorption that is given below without the coupling is the converged one.", "Some polarisation reaches 1 per μm at 1.18 eV, and at 1.31 eV all of them do, a spread of 0.13 eV. The first polarisation lies at 58° from a and the last along b, 90° apart.", "Up to 8 eV, the mean ε₂, smoothed by 0.1 eV, has peaks of 8.1 at 3.0 eV, 8.7 at 4.2 eV and 5.2 at 5.6 eV.", "Light of 589 nm lies above the direct gap, so the index there is the real part of a complex one, which we haven't tested and which can change fast with the wavelength. The mean index doesn't rise from 656 nm to 486, where it is 3.60 and 2.93, so it has no Abbe number.", "Sunlight (AM1.5G) offers 62.8 mA/cm² above the band gap of 0.59 eV, of which a film 500 nm thick on a mirror, with no reflection at its front, absorbs 45.8. With only the radiative loss of a perfect absorber with that gap, a film's efficiency would be 13.2%. That is as uncertain as the absorption near the edge.", "Without the coupling, by the same functional and shift, absorption would reach 1 per μm at 1.60 eV, which is 0.82 eV above its band gap of 0.78 eV; the spread between polarisations would be 0.55 eV; at 589 nm the absorption would be 12 per μm and the index 3.56; a film's efficiency would be 13.8%.", "The shift exceeds the unshifted direct gap with the coupling, so the strength of the absorption near the edge is uncertain."]}, "run_times": {"this_property": ["r²SCAN single point, 2 runs (7 atoms): 6 s (36 k-points) and 17 s (144 k-points) on 4 vCPUs (Intel Xeon).", "r²SCAN single point with band energies (7 atoms, 108 k-points, bands at 140 k-points): 8 s on 16 vCPUs (Intel Xeon).", "r²SCAN single point with band energies (7 atoms, 108 k-points, bands at 12 k-points): 14 s on 4 vCPUs (Intel Xeon).", "HSE06 single point with band energies (7 atoms, 81 k-points, bands at 5 k-points): 30 s on 16 vCPUs (Intel Xeon).", "r²SCAN+SOC single point with band energies (7 atoms, 81 k-points, with a search for the band edges over many further k-points): 16 s on 16 vCPUs (Intel Xeon).", "r²SCAN+SOC ground state and band symmetries (7 atoms, 6×6×6 k-mesh): 84 s on 16 vCPUs (Intel Xeon).", "r²SCAN+SOC single point with independent-particle optics (7 atoms, 144 k-points, 1,152-point k-mesh for the optics, 186 bands): 5.3 min on 16 vCPUs (Intel Xeon).", "r²SCAN single point with independent-particle optics (7 atoms, 144 k-points, 1,152-point k-mesh for the optics, 93 bands): 48 s on 16 vCPUs (Intel Xeon).", "r²SCAN single point with independent-particle optics (7 atoms, 120 k-points, 60-point k-mesh for the optics, 93 bands, k·p interpolation between the k-points): 44 s on 4 vCPUs (Intel Xeon).", "Together these used 2.3 vCPU-hours."]}}